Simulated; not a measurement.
{"formula": "SrAu5", "space_group": "F-43m", "property": "Bader charges", "method": {"name": "r²SCAN, with Bader's analysis of the density", "program": "our DFT code", "known_error": "In our tests on over 100 crystals, our DFT code's and VASP's mean charges of an element differed by 0.01 e in the median, and by about 0.3 e at most, in perchlorates, where our DFT code's match a calculation with all the electrons."}, "notes": ["Sites are numbered by element in the order of the structure's list, and are given only where an element's atoms differ by 0.05 e or more.", "A Bader charge is not an oxidation state: in a salt it's usually smaller, and in an alloy it also counts how the atoms share the space.", "Our own script averages the atoms' charges, and gives any maximum of the density on a bond between two like atoms of a non-metal or metalloid to those atoms.", "Electrons between the atoms, as in an electride, count as an atom's unless the density has a maximum there.", "The values leave out spin–orbit coupling."], "caution": "The crystal's structure or ground state is in some doubt; see the notes after the results.", "values": {"mean_charges_e": {"Sr": 1.46, "Au": -0.29}, "charges_of_unlike_sites_e": {"Au1": -0.36, "Au2": -0.28}, "mean_basin_volumes_Å3": {"Sr": 16.8, "Au": 21.2}}, "structure": {"cell": {"a": 7.895}, "sites": [["Sr", "4a", 0, 0, 0], ["Au", "4c", 0.25, 0.25, 0.25], ["Au", "16e", 0.6245, 0.6245, 0.6245]], "relaxed_in": "r²SCAN", "starting_structure": "a guess, made by putting other elements into another crystal's structure, and relaxing or resizing it with learned potentials"}, "ground_state": {"method": "r²SCAN", "program": "our DFT code", "energy_above_hull_meV_per_atom": 29, "magnetic_order": "none"}, "notes_on_the_results": {"notes": ["The remaining notes are on the crystal's structure and ground state.", "The crystal lies 29 meV per atom above another structure of this formula, a measured one (COD 1510572) in space group P6/mmm."]}, "run_times": {"this_property": ["Our DFT code, r²SCAN single point with Bader charges (6 atoms, 9×9×9 k-mesh): 25 s on 4 vCPUs (Intel Xeon)."]}}